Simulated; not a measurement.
{"formula": "C17H14Cl2O4", "space_group": "P-1", "property": "refractive index and optical absorption", "method": {"name": "r²SCAN+rVV10 by independent particles, moved to HSE06's gap, without excitons, local fields, phonons or spin–orbit coupling", "program": "dft", "known_error": "In our tests on three crystals of molecules or rare-gas atoms the refractive index was 6 to 9% too high, partly because their relaxed cells are denser than the measured ones."}, "notes": ["Local fields, which are strong in a molecule or a molecular ion, would lower the index most along its bonds, and can halve the birefringence, though they hardly changed a carbonate's.", "The onsets rest on HSE06's gap, which is too narrow in such crystals, and leave out excitons, which lower a real edge and so take back much of that error, or reverse it. In our two tests, that gap lay 0.3 and 0.4 eV above the measured edge of absorption.", "Coordinates of k are in the reciprocal axes of the conventional cell.", "The remaining notes are on the crystal's structure and ground state.", "In a crystal of molecules, the gap in r²SCAN+rVV10 was typically 35 to 45% narrower than by G₀W₀ in our tests."], "structure": {"cell": {"a": 8.158, "b": 8.243, "c": 11.901, "alpha": 96.17, "beta": 105.11, "gamma": 95.36}, "sites": [["C", "2i", 0.0209, 0.2904, 0.3509], ["C", "2i", 0.0356, 0.458, 0.347], ["C", "2i", 0.1227, 0.8358, 0.5289], ["C", "2i", 0.1413, 0.1943, 0.3288], ["C", "2i", 0.1582, 0.0864, 0.9469], ["C", "2i", 0.1761, 0.53, 0.3168], ["C", "2i", 0.1903, 0.6849, 0.9854], ["C", "2i", 0.2509, 0.5833, 0.0686], ["C", "2i", 0.2663, 0.8462, 0.0039], ["C", "2i", 0.281, 0.2692, 0.299], ["C", "2i", 0.2992, 0.4367, 0.2904], ["C", "2i", 0.3848, 0.6412, 0.1695], ["C", "2i", 0.4001, 0.9079, 0.1016], ["C", "2i", 0.4212, 0.3906, 0.6299], ["C", "2i", 0.4501, 0.5222, 0.2563], ["C", "2i", 0.4581, 0.8043, 0.1844], ["C", "2i", 0.4582, 0.5993, 0.805], ["H", "2i", 0.0621, 0.4709, 0.635], ["H", "2i", 0.0861, 0.6409, 0.9075], ["H", "2i", 0.1243, 0.0633, 0.3321], ["H", "2i", 0.1879, 0.6607, 0.3108], ["H", "2i", 0.1922, 0.4564, 0.0548], ["H", "2i", 0.3075, 0.329, 0.6471], ["H", "2i", 0.3731, 0.1927, 0.2789], ["H", "2i", 0.3562, 0.5305, 0.8308], ["H", "2i", 0.3802, 0.4811, 0.5711], ["H", "2i", 0.3999, 0.6842, 0.7467], ["H", "2i", 0.4587, 0.0342, 0.1135], ["H", "2i", 0.4372, 0.1466, 0.7394], ["H", "2i", 0.4545, 0.3302, 0.1156], ["H", "2i", 0.4777, 0.2994, 0.5835], ["O", "2i", 0.0016, 0.8295, 0.4464], ["O", "2i", 0.1325, 0.7842, 0.6315], ["O", "2i", 0.1473, 0.1406, 0.0411], ["O", "2i", 0.2089, 0.9443, 0.9146], ["Cl", "2i", 0.1067, 0.1915, 0.8244], ["Cl", "2i", 0.3302, 0.9189, 0.5302]], "relaxed_in": "r²SCAN+rVV10", "starting_structure": "a measured one from the Crystallography Open Database"}, "values": {"refractive_index_at_long_wavelengths": 1.73, "electronic_permittivity": 2.99, "refractive_index_at_589_nm": 1.76, "refractive_index_at_589_nm_by_polarisation": {"at 33° from c": 1.68, "at 27° from a": 1.76, "at 27° from b": 1.85}, "birefringence_at_long_wavelengths": 0.157, "birefringence_at_589_nm": 0.176, "abbe_number": 29, "onset_of_direct_absorption_at_1_per_μm_eV": 5.04, "onset_above_band_gap_eV": 0.04, "onset_of_direct_absorption_at_10_per_μm_eV": 5.17, "direct_absorption_at_589_nm_per_μm": 0, "efficiency_of_an_ideal_solar_cell_0.5_μm_thick_by_direct_absorption_percent": 0.0}, "ground_state": {"method": "r²SCAN+rVV10", "program": "dft", "energy_above_hull_meV_per_atom": 235, "magnetic_order": "none"}, "notes_on_the_results": {"notes": ["Every transition is moved up by 0.85 eV, which makes the least direct gap 5.04 eV, as in HSE06. The band gap in HSE06 is 5.00 eV, and without phonons nothing is absorbed between the two.", "The transition across r²SCAN+rVV10's least direct gap, at a point near k = (0.2, 0.13, 0.2), is weak: its Kane energy 2|p|²/m is 0.30 eV, as a mean over polarisations. That is summed over the 2 transitions within about 0.03 eV of the lowest. The first transition at that point whose mean Kane energy is 1 eV or more lies 0.74 eV higher.", "Some polarisation reaches 1 per μm at 5.04 eV, and at 5.16 eV all of them do, a spread of 0.11 eV. The first polarisation lies at 42° from b and the last at 41° from a, 83° apart.", "Up to 12 eV, the mean ε₂, smoothed by 0.1 eV, has peaks of 4.0 at 6.0 eV and 1.9 at 8.1 eV."]}, "run_times": {"this_property": ["HSE06 single point with band energies (74 atoms, 12 k-points, bands at 8 k-points): 73 s on 32 vCPUs (Intel Xeon).", "r²SCAN+rVV10 single point with independent-particle optics (74 atoms, 24 k-points, 12-point k-mesh for the optics, 302 bands, k·p interpolation between the k-points): 34 s on 16 vCPUs (AMD EPYC).", "r²SCAN+rVV10 single point with independent-particle optics (74 atoms, 24 k-points, 1 k-point for the optics, 113 empty bands): 35 s on 16 vCPUs (AMD EPYC).", "Together these used 57 vCPU-minutes."]}}